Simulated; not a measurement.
{"formula": "K4MgU3N8", "space_group": "R-3m", "property": "spin–orbit splittings at the band edges", "method": {"name": "r²SCAN with spin–orbit coupling", "program": "dft", "known_error": "In our tests on 11 semiconductors with no atom heavier than tellurium, r²SCAN's split-off energies were typically 5% under the measured ones (in Carrier and Wei, arXiv:cond-mat/0403409), while its gaps are usually too narrow, and its spin splittings have had only one test against measurement (Sakano et al., arXiv:1205.3005)."}, "notes": ["The bands, and so the gap, were made self-consistent with spin–orbit coupling, with no atom moved.", "The crystal has an inversion, which with time reversal keeps every level twofold, so no band's spins are split.", "Coordinates of k are in the reciprocal axes of the conventional cell.", "The remaining notes are on the crystal's structure and ground state.", "In our tests against measurement, r²SCAN bound U₂N₃ too strongly, by 0.12 to 0.15 eV per atom, though it had UN's formation energy right.", "The gap in r²SCAN is typically 20 to 30% too narrow, by our tests.", "With spin–orbit coupling a gap in r²SCAN is usually too narrow, so it needn't be nearer the real one than the gap without."], "structure": {"cell": {"a": 6.91, "c": 18.956}, "sites": [["K", "3a", 0, 0, 0], ["K", "9e", 0.5, 0, 0], ["Mg", "3b", 0, 0, 0.5], ["U", "9d", 0.5, 0, 0.5], ["N", "6c", 0, 0, 0.2222], ["N", "18h", 0.1535, 0.8465, 0.1129]], "relaxed_in": "r²SCAN", "starting_structure": "a calculated one from the Alexandria database"}, "values": {"r²SCAN_gap_without_the_coupling_eV": 1.43, "r²SCAN_gap_with_the_coupling_eV": 1.05, "valence_top_at": "Γ", "conduction_bottom_at": "zone-boundary point k = (0, 0, 1.5)", "valence_spin_splitting_meV": 0, "valence_spin_splitting_coefficient_α_eV_Å": 0, "conduction_spin_splitting_meV": 0, "conduction_spin_splitting_coefficient_α_eV_Å": 0}, "ground_state": {"method": "r²SCAN", "program": "dft", "energy_above_hull_meV_per_atom": 14, "magnetic_order": "none"}, "notes_on_the_results": {"notes": ["Without the coupling, neither edge is a threefold level that lies clear of the other bands, so no split-off energy is given."]}, "run_times": {"this_property": ["r²SCAN+SOC single point with band energies (16 atoms, 50 k-points, with a search for the band edges over many further k-points): 13 s on 16 vCPUs (AMD EPYC)."]}}